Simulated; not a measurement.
{"formula": "LiYCu2As2", "space_group": "P-3m1", "property": "relaxed structure and formation energy", "method": {"name": "r²SCAN", "program": "dft", "known_error": "On compounds other than oxides and halides in our tests, it missed measured formation enthalpies by 0.06 eV per atom and volumes by 1.6% on average. Its competing phases and elements may have used any of our builds. Put on one zero, their energies agreed within 0.13 meV per atom in nine of ten, but about one magnetic run in fifty ended in another state."}, "notes": ["A learned potential took the relaxation's first steps, and DFT finished it. No distortion of lower symmetry was looked for, except any that an order of spins or orbitals brings, so the crystal may be unstable against one.", "The hull is built from a list of measured and predicted phases of these elements, in the same method. Most of those were relaxed by a learned potential and then loosely by DFT, which in a few left the potential's cell as it was.", "In our tests the cohesive energies of 22 transition metals missed by 0.4 eV per atom on average, and a compound carries its elements' errors in proportion.", "The states at the Fermi level are averaged over about 0.1 eV.", "Our list of phases has no other structure of this formula, so none was compared."], "structure": {"cell": {"a": 4.105, "c": 6.739}, "sites": [["Li", "1a", 0, 0, 0], ["Y", "1b", 0, 0, 0.5], ["Cu", "2d", "1/3", "2/3", 0.1657], ["As", "2d", "1/3", "2/3", 0.7597]], "relaxed_in": "r²SCAN", "before_relaxation": {"source": "a calculated one, made by putting other elements into a structure from the Materials Project or the Crystallography Open Database and relaxing it with the learned potential PET-OMat", "space_group": "P-3m1", "cell": {"a": 4.134, "c": 6.761}, "sites": [["Li", "1a", 0, 0, 0], ["Y", "1b", 0, 0, 0.5], ["Cu", "2d", "1/3", "2/3", 0.1716], ["As", "2d", "1/3", "2/3", 0.7574]]}}, "values": {"formation_energy_eV_per_atom": -0.819, "energy_above_hull_meV_per_atom": 4, "cohesive_energy_eV_per_atom": 4.02, "band_gap_eV": 0.0, "states_at_fermi_level_per_eV_per_atom": 0.05, "unenhanced_sommerfeld_coefficient_mJ_per_K2_per_mol_of_atoms": 0.12, "density_g_per_cm3": 6.29, "volume_Å3_per_atom": 16.39, "magnetic_order": "none", "dimensions_of_bonding": 3, "is_polar": false, "nearest_neighbours_Å": {"Cu–As": 2.42, "Li–Cu": 2.62, "Y–As": 2.95}, "neighbours": {"Li": "6 Cu at 2.62 Å, 6 As at 2.87 Å and 2 Y at 3.37 Å", "Y": "6 As at 2.95 Å, 6 Cu at 3.27 Å and 2 Li at 3.37 Å [YAs₆ octahedron]", "Cu": "4 As (3 at 2.42 and 1 at 2.74 Å), 3 Li at 2.62 Å, 3 Cu at 3.26 Å and 3 Y at 3.27 Å [CuAs₄ tetrahedron, uneven bonds, angles 102 to 116°]", "As": "4 Cu (3 at 2.42 and 1 at 2.74 Å), 3 Li at 2.87 Å and 3 Y at 2.95 Å"}, "lowest_mixture_of_other_formulas": [{"formula": "LiCuAs", "space_group": "P4/nmm", "share_of_atoms": 0.5, "formation_energy_eV_per_atom": -0.436, "structure_is_from": "OQMD"}, {"formula": "YAs", "space_group": "Fm-3m", "share_of_atoms": 0.333, "formation_energy_eV_per_atom": -1.816, "structure_is_from": "the Materials Project"}, {"formula": "Cu", "share_of_atoms": 0.167}], "energy_above_that_mixture_meV_per_atom": 4}, "notes_on_the_results": {"notes": ["Through its 6 As, Li shares faces with 2 Y and 6 Cu, edges with 6 Li, and corners with 12 Y and 6 Cu. Through its 6 As, Y shares faces with 2 Li, edges with 6 Y and 6 Cu, and corners with 12 Li and 12 Cu. Through its 4 As, Cu shares faces with 3 Li, edges with 3 Y and 3 Cu, and corners with 3 Li, 6 Y and 6 Cu (Cu–As–Cu 116°).", "The formation energy is relative to bcc Li, hcp Y (ferromagnetic in r²SCAN, unlike the real metal; the moments lower that metal by about 40 meV per Y atom), fcc Cu and black As (not its usual form).", "The relaxed crystal is itself among the listed phases, one from OQMD.", "No lower state came from starting with parallel spins.", "It has no gap, as the valence and conduction bands overlap, by at least 0.51 eV."]}, "run_times": {"relaxation_and_ground_state": ["The learned potential PET-MAD, first guess at the structure, which DFT may not use (6 atoms): 11 s on 4 vCPUs (AMD EPYC).", "r²SCAN single point, 5 runs (6 atoms): from 6 s (450 k-points, light settings) to 21 s (1,125 k-points) on 4 vCPUs (Intel Xeon), summing to 71 s.", "r²SCAN relaxation (6 atoms, 450 k-points, 7 steps): 29 s on 4 vCPUs (Intel Xeon).", "r²SCAN single point with band energies, 2 runs (6 atoms, 450 k-points): 12 s (bands at 26 k-points) and 27 s (bands at 274 k-points) on 4 vCPUs (Intel Xeon).", "r²SCAN single point with band energies (6 atoms, 450 k-points, bands at 915 k-points): 18 s on 16 vCPUs (Intel Xeon).", "Together these used 15 vCPU-minutes."]}}